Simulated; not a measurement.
{"formula": "RbHgInI2", "space_group": "C2/m", "property": "electric field gradients and quadrupole couplings", "method": {"name": "r²SCAN+rVV10", "program": "dft", "known_error": "These runs use's own PAW data, which differ from the ground state's."}, "notes": ["The gradients are for atoms at rest. Vzz is the tensor's principal value of largest size. A coupling is the size of eQVzz/h, for the isotope's tabulated quadrupole moment Q (Stone, IAEA, INDC(NDS)-0833, 2021). A site's number counts its element's sites in the structure's order.", "Spin–orbit coupling is left out, which can move the gradients at and beside Hg, In and I. In our tests it moved some heavy elements' by next to nothing, and Bi's in Bi₂Se₃ by over half.", "We haven't compared a gradient at Hg with measurement, so the known error doesn't cover it.", "The remaining notes are on the crystal's structure and ground state.", "The gap in r²SCAN+rVV10 is typically 20 to 30% too narrow, by our tests."], "caution": "Some of these results are doubtful; see the notes after them.", "structure": {"cell": {"a": 12.789, "b": 4.87, "c": 12.946, "beta": 91.81}, "sites": [["Rb", "4i", 0.1352, 0, 0.3658], ["Hg", "4i", 0.1241, 0, 0.9807], ["In", "4i", 0.3393, 0, 0.1574], ["I", "4i", 0.1465, 0, 0.6452], ["I", "4i", 0.4199, 0, 0.8352]], "relaxed_in": "r²SCAN+rVV10", "starting_structure": "a calculated one from the Alexandria database"}, "values": {"sites": {"Rb": {"Vzz_1e21_V_per_m2": -2.0, "asymmetry": 0.76, "isotope": "87Rb", "quadrupole_coupling_size_MHz": 6.46, "highest_NQR_line_MHz": 3.52}, "Hg": {"Vzz_1e21_V_per_m2": 5.49, "asymmetry": 0.01, "Vzz_axis": "at 80° to its shortest bond (to In)", "isotope": "201Hg", "quadrupole_coupling_size_MHz": 51.3, "highest_NQR_line_MHz": 25.7}, "In": {"Vzz_1e21_V_per_m2": 4.25, "asymmetry": 0.95, "isotope": "115In", "quadrupole_coupling_size_MHz": 79.3, "highest_NQR_line_MHz": 12.2}, "I1": {"Vzz_1e21_V_per_m2": -8.12, "asymmetry": 0.11, "isotope": "127I", "quadrupole_coupling_size_MHz": 135, "highest_NQR_line_MHz": 40.4}, "I2": {"Vzz_1e21_V_per_m2": 14.8, "asymmetry": 0.05, "isotope": "127I", "quadrupole_coupling_size_MHz": 246, "highest_NQR_line_MHz": 73.9}}}, "ground_state": {"method": "r²SCAN+rVV10", "program": "dft", "energy_above_hull_meV_per_atom": 67, "magnetic_order": "none"}, "notes_on_the_results": {"notes": ["Where the asymmetry is near 1, Vzz's sign and axis say little."]}, "run_times": {"this_property": ["r²SCAN+rVV10 single point with electric field gradients (10 atoms, 108 k-points): 45 s on 4 vCPUs (Intel Xeon)."]}}